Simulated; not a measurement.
{"formula": "CuAlBr4", "space_group": "P-42c", "property": "doping limits", "method": {"name": "r²SCAN+rVV10 supercells of the charged native defects, at one k-point, corrected for their size, and set against HSE06's band edges", "program": "VASP 6.6.1, with our DFT code for the band edges and the permittivity, and pydefect 0.10.1 for the correction", "known_error": "Where two crystals' limits differed by 0.75 eV or more, the one with the lower value had reached the higher measured carrier density in 26 of 26 p-type pairs, mostly against three oxides, and 36 of 47 n-type ones, and in wide gaps the limits can be too hopeful by 0.7 eV or more."}, "notes": ["The limits are from vacancies of Cu, Al and Br; interstitial Cu, Al and Br; the antisites Br on Cu, Br on Al, Cu on Br, Al on Br, Al on Cu and Cu on Al. Net charges are in brackets, with any spin. With its electrons paired, each is taken at its usual charges, or, if it has none, at growing charges of both signs, up to one that is too great for it, and beyond 4 only as far as its ions' full charges lead. Unpaired electrons are tried where one of those states has a level for them. A listed state needn't be the defect's stable one anywhere in the gap, and at a high charge may include carriers that the host traps beside it. The supercell has 48 atoms, and its images lie 11.2 Å apart. There, at one mean-value k-point, away from Γ, VASP relaxed 60 defect structures with PBEsol, and then, with r²SCAN+rVV10, each defect's best at each charge that it held. A relaxation stops, often at its first step in the second functional, once it is predicted to gain under 4 meV more in the first or 8 meV in the second, and that gain is counted. One that runs out of steps may have up to 50 meV left. The size correction (after Kumagai and Oba) uses a static permittivity of 4.6 to 5.6 by axis.", "A limit is the Fermi level at which the first of these native defects costs nothing, and says nothing of whether a dopant dissolves or is shallow. The growth may be as rich in Br as the element is at 0 K, and isn't limited by the hot gas.", "The remaining notes are on the crystal's structure and ground state.", "r²SCAN+rVV10 puts Cu's and Ag's filled d levels too high, so such a compound's gap is typically 1 to 2 eV too narrow, and can close."], "caution": "Some of these results are doubtful; see the notes after them.", "structure": {"cell": {"a": 5.617, "c": 10.573}, "sites": [["Cu", "2e", 0, 0, 0], ["Al", "2b", 0.5, 0, 0.25], ["Br", "8n", 0.2479, 0.265, 0.6267]], "relaxed_in": "r²SCAN+rVV10", "starting_structure": "a measured one from the Crystallography Open Database"}, "values": {"host_band_gap_eV": 3.99, "p_type_limit_above_valence_band_eV": -0.08, "n_type_limit_below_conduction_band_eV": 2.49, "growth_for_these_limits": "the best for each doping"}, "ground_state": {"method": "r²SCAN+rVV10", "program": "our DFT code", "energy_above_hull_meV_per_atom": 0, "magnetic_order": "none"}, "notes_on_the_results": {"notes": ["Aligned by the mean electrostatic potential, HSE06's valence-band top lies 1.06 eV below r²SCAN+rVV10's, and its conduction-band bottom 0.22 eV above r²SCAN+rVV10's, whose gap is 2.70 eV with the supercell's settings. HSE06 can make a gap this wide too narrow, and both limits too hopeful. In our tests the limits were up to 0.7 eV too hopeful in main-group oxides and nitrides, and the gaps fell shortest in salts, while those of titanates and a tantalate were about right. The chemical potentials are bounded by the crystal's competing phases, calculated in our DFT code with r²SCAN+rVV10 at 0 K. Any lower form of its own formula is ignored.", "p-type limit: −0.08 eV, counted from the valence-band top into the gap, and so inside the band. Only with the Fermi level there would interstitial Cu (+) cost nothing. In a gap this wide, the error in that edge leaves it open whether p-type doping is hindered. This is in the growth that favours p-type doping most, with chemical potentials, counted from the elements at 0 K, of −0.31 eV for Cu, −3.55 eV for Al and −0.48 eV for Br, in equilibrium with solid AlBr₃ (structure by analogy) and solid Cu₃Br₄ from OQMD. The limit depends on how stable solid AlBr₃ and solid Cu₃Br₄ really are, for which only a predicted structure was used.", "In that growth, with the Fermi level at the valence-band top, the formation energies, in the order in which the donors would pin it, are 0.08 eV for interstitial Cu (+), 1.19 eV for Al on Cu (2+), 0.94 eV for the Br vacancy (+), 2.86 eV for interstitial Al (3+), 1.97 eV for Cu on Br (2+), 1.33 eV for interstitial Br (+), 3.89 eV for interstitial Al (2+, spin 1/2), 4.27 eV for Al on Br (2+), 2.81 eV for Al on Cu (+, spin 1/2), 3.39 eV for Cu on Br (+, spin 1/2) and 5.56 eV for Al on Br (+, spin 1/2). Interstitial Cu (+) has 4 Br at 2.43 Å.", "n-type limit: 2.49 eV, counted from the conduction-band bottom into the gap. With the Fermi level there, the Cu vacancy (−) costs nothing. This is in the growth that favours n-type doping most, with chemical potentials, counted from the elements at 0 K, of 0.00 eV for Cu, −2.62 eV for Al and −0.79 eV for Br, in equilibrium with elemental Cu and solid AlBr₃ (structure by analogy).", "In that growth, with the Fermi level at the conduction-band bottom, the formation energies, in the order in which the acceptors would pin it, are −2.49 eV for the Cu vacancy (−), −1.50 eV for Cu on Al (−, spin 1/2), −2.57 eV for Br on Cu (2−), −2.48 eV for Cu on Al (2−), −0.72 eV for Br on Cu (−, spin 1/2), −1.92 eV for the Al vacancy (3−), −1.22 eV for the Al vacancy (2−, spin 1/2), −0.43 eV for interstitial Br (−), −0.19 eV for Br on Al (2−), 0.37 eV for the Br vacancy (−), 1.96 eV for Cu on Br (2−), 1.35 eV for Br on Al (−, spin 1/2), 4.36 eV for Al on Br (3−, spin 1/2), 3.62 eV for Al on Br (2−), 2.44 eV for Cu on Br (−, spin 1/2) and 4.30 eV for Al on Br (−, spin 1/2). Where a defect costs more at a greater charge, by these energies it never takes that charge with the Fermi level in the gap. For Br on Cu (4−), Br on Al (4−), Br on Al (3−), a lower form of Cu on Br (2−), Cu on Br (4−) and Al on Br (4−) there is only a rough estimate from PBEsol, by which each would pin the Fermi level later. Around the Cu vacancy (−), its 4 nearest Br (at first 2.44 Å away) move by under 0.05 Å on average.", "Br on Cu (2+), Br on Cu (+), Br on Al (2+), Br on Al (+), Cu on Br (4+), Cu on Br (3+), Al on Br (4+) and Al on Br (3+) are left out, since each doesn't hold that charge here, and takes electrons from the valence band or from distant atoms. Whether a defect holds a charge was tested only in PBEsol or r²SCAN, so a state that is left out might be held with the Fermi level between r²SCAN's band edge and HSE06's. The p-type limit lies beyond r²SCAN's own band edge, so such a state could pin the Fermi level sooner."]}, "run_times": {"this_property": ["Our DFT code, r²SCAN single point, 2 runs (12 atoms): 8 s (36 k-points) and 15 s (128 k-points) on 4 vCPUs (AMD EPYC).", "Our DFT code, r²SCAN single point with band energies, 3 runs (12 atoms): from 6 s (36 k-points, bands at 6 k-points) to 17 s (36 k-points, bands at 43 k-points) on 4 vCPUs (AMD EPYC), summing to 37 s.", "Our DFT code, HSE06 single point with band energies (12 atoms, 32 k-points, bands at 1 k-point): 52 s on 16 vCPUs (AMD EPYC).", "Our DFT code, r²SCAN DFPT Γ-point phonons, permittivity and Born charges with their ground state (12 atoms, 75 k-points, further k-points of its own for the field's response): 38 s on 16 vCPUs (AMD EPYC).", "pydefect, finite-size charge corrections, 87 runs: 1 to 3 s each on 4 vCPUs, summing to 2.8 min.", "Its runs, timed or not, include those on the perfect crystal, and any on an element, but not those behind its hull of competing phases."]}}